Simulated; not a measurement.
{"formula": "CrN", "space_group": "Fm-3m", "property": "orbital make-up of the electronic states", "method": {"name": "r²SCAN, with Löwdin's projections of the states", "program": "our DFT code", "known_error": "In our tests on 61 crystals, our DFT code and VASP agreed within 0.05 eV on a centre and 1 point on a share nine times in ten, but another choice of orbitals often changes a share by 10 to 60% of itself, and typically moves a centre by 0.1 eV, or by 0.3 for an early metal's d and 0.7 for a metal's p."}, "notes": ["Our DFT code projects the states on free atoms' orbitals, made orthogonal by Löwdin's method, and our own script averages over energy, so counts and shares are approximate.", "A shell's centre is the mean energy of the middle 80% of its filled states, over all its element's atoms, and its marks are the means around their 10% and 90% points. Its count includes its share of the bonds, so a formally empty shell has one too.", "What a shell has below the lowest energy that is counted, as in the 2s bands of N, O and F, is left out, so its count can be short.", "Energies are from the valence-band top, and states are counted down to −12 eV. A shell may have gaps between its marks, so its centre is a mean and needn't be a level. Weight in a distant band can pull a mark far out, and the centre too.", "The shares of the highest filled and the lowest empty state are means over any states that are degenerate with them. Those within 0.3 eV can differ, since a flatter band nearby can outweigh that state.", "The rest of the states lies in shells that aren't named, such as most elements' outer s, or in no orbital, as between the atoms. Most metals' empty p shells aren't projected on, so their neighbours' counts and shares take in part of that weight.", "The remaining notes are on the crystal's structure and ground state.", "r²SCAN can choose the wrong magnetic order, or give one to a crystal that really has none."], "caution": "The crystal's structure or ground state is in some doubt; see the notes after the results.", "structure": {"cell": {"a": 4.142}, "sites": [["Cr", "4a", 0, 0, 0], ["N", "4b", 0.5, 0.5, 0.5]], "relaxed_in": "r²SCAN", "starting_structure": "a measured one from the Crystallography Open Database"}, "values": {"filled_shells": {"Cr 3d": {"electrons_per_atom": 4.4, "centre_eV": -2.81, "lower_mark_eV": -5.9, "upper_mark_eV": -0.6}, "N 2p": {"electrons_per_atom": 4.3, "centre_eV": -4.52, "lower_mark_eV": -6.6, "upper_mark_eV": -1.3}}, "shares_within_0.3_eV_of_the_valence_band_top_percent": {"Cr 3d": 59, "N 2p": 37, "the rest": 4}, "shares_within_0.3_eV_of_the_conduction_band_bottom_percent": {"Cr 3d": 90, "N 2p": 8, "the rest": 2}, "shares_of_the_highest_filled_state_percent": {"Cr 3d": 55, "N 2p": 41, "the rest": 4}, "shares_of_the_lowest_empty_state_percent": {"Cr 3d": 95, "N 2p": 3, "the rest": 2}}, "ground_state": {"method": "r²SCAN", "program": "our DFT code", "energy_above_hull_meV_per_atom": 0, "magnetic_order": "antiferromagnetic"}, "notes_on_the_results": {"notes": ["The remaining notes are on the crystal's structure and ground state.", "In its magnetic order, a distortion strains the crystal by up to 1.7% and shifts atoms by up to 0.08 Å, which is averaged out in the structure that is given.", "Calculated moments can open a gap as narrow as this crystal's in one that is really a metal, as r²SCAN's do in TaSe₂, though a real gap may also be wider."]}, "run_times": {"this_property": ["Our DFT code, r²SCAN single point with density of states (8 atoms, 350 k-points, 2,660-point k-mesh for the density of states, spin-polarised): 28 s on 16 vCPUs (AMD EPYC)."]}}